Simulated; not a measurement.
{"material": "amorphous Sc₀.₆Sr₀.₄O₀.₇₉N₀.₃₄ on 4H-SiC", "family": "amorphous insulators on GaN and silicon carbide", "design": {"channel": "4H-SiC", "host": "Sc", "guest": "Sr", "share": 0.4, "nitrogen": 0.3}, "what": "one cell of amorphous Sc₀.₆Sr₀.₄O₀.₇₉N₀.₃₄", "formula": "Sc30Sr20N16O41", "method": "Quenched from the melt with the learned potential PET-MAD, which also gave the vibrations, and relaxed with its cell in r²SCAN (our DFT code). The gap with vibrations is from one snapshot, so its difference from the gap at rest is noisy. A gap is at Γ. It passes over one filled level for every 20 anions, and up to as many empty ones that are spread over fewer than ten atoms. The optical permittivity is from r²SCAN in VASP.", "check_against_measurements": {"summary": "Barriers for holes were compared with 18 photoemission values from three groups, mostly of simple oxides on GaN. A change of insulator within one group's values was 0.63 eV off, against 1.03 eV for predicting no change, but among the metal oxides alone it was hardly better than predicting no change. Barriers for electrons failed the same check (1.6 eV off, no better than no change), and oxynitrides, the interface's own dipole and the other properties are unchecked.", "properties": {"barrier for holes": {"bar": "missed, with an error in a change of 0.63 eV, where 0.5 was allowed and predicting no change gives 1.03", "least_change_taken_as_resolved": "0.65 eV"}}, "failed": {"barrier for electrons": "an error in a change of 1.63 eV, against a bar of 0.50 and 1.60 for predicting no change"}}, "known_limit": "Against 12 measured cases on GaN and SiC, ten of this method's conduction edges were within about 0.8 eV, as often high as low. MgO's was about 3 eV too low, and that of an oxide of Al and Ti 1.5 eV too high. So a change in the barrier for electrons between insulators was no better than predicting none.", "caveats": ["By our own rule, a cell is partly crystallised if its cations' strongest Bragg peak is over half a perfect crystal's. Glassy ones have 0.15 to 0.4 of it, and some lie between.", "The hybrid's gaps of these glasses can miss those of real films by about 2 eV either way. Silica's is 9.9 eV against a measured 8.9 (Afanas'ev and Stesmans, 2000), and MgO's barriers on GaN are 2.3 eV for holes and 0.1 for electrons, against a measured 1.2 and 2.8 (Supardan and colleagues, 2019)."], "quench_ps": 14.1, "partly_crystallised": false, "gap_ev": {"r2scan": 2.161, "hse06": 2.86, "dielectric_dependent_pbe0": 3.469, "dielectric_dependent_pbe0_with_vibrations": 3.437}, "cations": {"Sc": {"anions_around": 5.1, "median_bond_angstrom": 2.106}, "Sr": {"anions_around": 5.35, "median_bond_angstrom": 2.544}}, "largest_force_left_ev_angstrom": 0.063, "structure_from_learned_potential": {"lattice_angstrom": [[12.015, 0.0, 0.0], [0.0, 12.015, 0.0], [0.0, 0.0, 12.015]], "sites_fractional": [["Sr", 0.4181, 0.5217, 0.974], ["Sc", 0.8494, 0.3571, 0.8378], ["Sc", 0.978, 0.0246, 0.1576], ["O", 0.9749, 0.2767, 0.9189], ["Sc", 0.5269, 0.2771, 0.6675], ["O", 0.5534, 0.6191, 0.1314], ["Sc", 0.5251, 0.0469, 0.0326], ["Sr", 0.181, 0.6786, 0.8902], ["O", 0.395, 0.8138, 0.5441], ["N", 0.2765, 0.8551, 0.2898], ["O", 0.5255, 0.8373, 0.3061], ["Sc", 0.3648, 0.3114, 0.1712], ["Sr", 0.471, 0.0039, 0.6924], ["O", 0.256, 0.4951, 0.8602], ["O", 0.0433, 0.5277, 0.9539], ["N", 0.2297, 0.2664, 0.2588], ["Sr", 0.3255, 0.1808, 0.9036], ["N", 0.6052, 0.6682, 0.5651], ["Sc", 0.7389, 0.7237, 0.4772], ["Sc", 0.3252, 0.4106, 0.7301], ["Sc", 0.4253, 0.8302, 0.9785], ["Sc", 0.9567, 0.8705, 0.8985], ["O", 0.1339, 0.495, 0.5419], ["O", 0.6272, 0.4195, 0.6312], ["Sr", 0.7736, 0.3004, 0.5789], ["N", 0.6007, 0.882, 0.04], ["Sr", 0.9374, 0.9519, 0.3906], ["Sc", 0.4658, 0.2117, 0.4429], ["Sc", 0.0362, 0.1242, 0.8792], ["O", 0.3479, 0.4723, 0.1594], ["O", 0.0157, 0.8624, 0.2263], ["Sr", 0.3559, 0.6635, 0.2265], ["N", 0.8433, 0.1092, 0.2246], ["N", 0.469, 0.2213, 0.0657], ["O", 0.2647, 0.003, 0.613], ["O", 0.7102, 0.2598, 0.8116], ["Sc", 0.2129, 0.9275, 0.7525], ["O", 0.1746, 0.0843, 0.7968], ["Sc", 0.2821, 0.9141, 0.4711], ["Sc", 0.6845, 0.7896, 0.917], ["O", 0.3829, 0.1838, 0.7083], ["O", 0.0148, 0.7561, 0.0133], ["O", 0.8653, 0.931, 0.0419], ["N", 0.4149, 0.3457, 0.5506], ["Sc", 0.1299, 0.7786, 0.3247], ["Sc", 0.5799, 0.2655, 0.9269], ["Sr", 0.947, 0.8142, 0.6347], ["O", 0.6559, 0.3799, 0.0846], ["N", 0.3705, 0.0629, 0.3922], ["O", 0.7929, 0.5012, 0.9079], ["Sc", 0.1247, 0.2253, 0.1249], ["Sr", 0.4912, 0.7331, 0.7247], ["O", 0.7894, 0.8854, 0.4998], ["O", 0.9309, 0.3664, 0.4748], ["O", 0.1458, 0.2189, 0.502], ["O", 0.4988, 0.2982, 0.2914], ["O", 0.8528, 0.7499, 0.8403], ["N", 0.1747, 0.318, 0.7334], ["O", 0.6288, 0.8765, 0.7898], ["Sr", 0.5709, 0.493, 0.2843], ["Sc", 0.4981, 0.5084, 0.5618], ["Sr", 0.8426, 0.2755, 0.0803], ["O", 0.6859, 0.1386, 0.0333], ["Sc", 0.8878, 0.7922, 0.1355], ["Sc", 0.414, 0.9578, 0.2563], ["Sc", 0.1201, 0.3906, 0.8814], ["N", 0.7844, 0.6726, 0.0696], ["O", 0.1427, 0.6115, 0.3014], ["O", 0.0824, 0.8276, 0.7894], ["Sr", 0.2501, 0.6561, 0.5518], ["O", 0.3797, 0.9661, 0.0779], ["O", 0.0801, 0.0811, 0.2829], ["Sc", 0.9054, 0.623, 0.9506], ["Sr", 0.726, 0.0546, 0.8332], ["Sc", 0.5007, 0.7258, 0.4419], ["Sr", 0.9736, 0.2424, 0.3414], ["O", 0.6743, 0.6632, 0.3339], ["N", 0.1139, 0.8272, 0.4847], ["O", 0.0072, 0.335, 0.1717], ["Sr", 0.1915, 0.8952, 0.0913], ["N", 0.4213, 0.5806, 0.4153], ["N", 0.9149, 0.4045, 0.7019], ["O", 0.9246, 0.0162, 0.8197], ["O", 0.5909, 0.6484, 0.8972], ["O", 0.8645, 0.6537, 0.5534], ["Sc", 0.5956, 0.2268, 0.172], ["Sc", 0.6398, 0.7559, 0.195], ["Sc", 0.6729, 0.5534, 0.0225], ["Sr", 0.6436, 0.9966, 0.409], ["N", 0.59, 0.1605, 0.5491], ["O", 0.4653, 0.3553, 0.8371], ["O", 0.7706, 0.8651, 0.2388], ["O", 0.3844, 0.5615, 0.6746], ["N", 0.3453, 0.8605, 0.8313], ["O", 0.3187, 0.7151, 0.0326], ["Sc", 0.0524, 0.3661, 0.6075], ["Sc", 0.2308, 0.1719, 0.6488], ["N", 0.081, 0.0769, 0.0351], ["O", 0.5785, 0.059, 0.2156], ["Sc", 0.214, 0.14, 0.3652], ["Sr", 0.7505, 0.5688, 0.7033], ["Sc", 0.7326, 0.0031, 0.1411], ["Sr", 0.1349, 0.4891, 0.1386], ["Sr", 0.9803, 0.5518, 0.4315], ["Sr", 0.2711, 0.4191, 0.4109], ["O", 0.2079, 0.3155, 0.0141], ["O", 0.5272, 0.1073, 0.8739]]}, "structure_after_r2scan": {"lattice_angstrom": [[11.854, 0.117, -0.319], [0.117, 11.932, -0.04], [-0.319, -0.04, 12.096]], "sites_fractional": [["Sr", 0.4071, 0.5213, 0.9484], ["Sc", 0.8236, 0.3653, 0.83], ["Sc", 0.984, 0.0187, 0.1585], ["O", 0.9414, 0.2692, 0.9057], ["Sc", 0.5338, 0.2853, 0.6814], ["O", 0.5741, 0.6074, 0.1563], ["Sc", 0.5186, 0.0442, 0.0386], ["Sr", 0.1686, 0.6723, 0.8975], ["O", 0.3767, 0.8049, 0.5598], ["N", 0.308, 0.8302, 0.3066], ["O", 0.5636, 0.825, 0.331], ["Sc", 0.3878, 0.3251, 0.1857], ["Sr", 0.4661, 0.0123, 0.7019], ["O", 0.2363, 0.4906, 0.8414], ["O", 0.0302, 0.5226, 0.9459], ["N", 0.248, 0.2767, 0.2567], ["Sr", 0.3231, 0.1965, 0.8975], ["N", 0.5989, 0.6739, 0.5497], ["Sc", 0.7295, 0.742, 0.4689], ["Sc", 0.3137, 0.4028, 0.7123], ["Sc", 0.4388, 0.8146, 0.979], ["Sc", 0.9644, 0.8789, 0.9086], ["O", 0.1179, 0.5104, 0.5418], ["O", 0.6281, 0.4243, 0.625], ["Sr", 0.7692, 0.2969, 0.5703], ["N", 0.611, 0.8837, 0.0519], ["Sr", 0.9419, 0.9351, 0.3884], ["Sc", 0.4674, 0.2244, 0.4505], ["Sc", 0.0341, 0.1289, 0.8765], ["O", 0.3362, 0.468, 0.1217], ["O", 0.0382, 0.8584, 0.2241], ["Sr", 0.3755, 0.642, 0.2091], ["N", 0.8516, 0.1026, 0.2311], ["N", 0.4697, 0.2216, 0.0763], ["O", 0.2598, 0.0006, 0.618], ["O", 0.6864, 0.2625, 0.8061], ["Sc", 0.2142, 0.9301, 0.7597], ["O", 0.1731, 0.0886, 0.7962], ["Sc", 0.2776, 0.9136, 0.4757], ["Sc", 0.6898, 0.7973, 0.9295], ["O", 0.3741, 0.1981, 0.703], ["O", 0.0219, 0.7516, 0.014], ["O", 0.8641, 0.9223, 0.0417], ["N", 0.4062, 0.3538, 0.5517], ["Sc", 0.1495, 0.7615, 0.3234], ["Sc", 0.5761, 0.2686, 0.94], ["Sr", 0.9143, 0.8428, 0.658], ["O", 0.6617, 0.3761, 0.0607], ["N", 0.3828, 0.0583, 0.3961], ["O", 0.7727, 0.5177, 0.8916], ["Sc", 0.1362, 0.2107, 0.1239], ["Sr", 0.4949, 0.7363, 0.7228], ["O", 0.7893, 0.9031, 0.5025], ["O", 0.9117, 0.3757, 0.4608], ["O", 0.1391, 0.2109, 0.4881], ["O", 0.5302, 0.3027, 0.3028], ["O", 0.853, 0.7605, 0.8435], ["N", 0.1591, 0.317, 0.7146], ["O", 0.6335, 0.8817, 0.7965], ["Sr", 0.6116, 0.4973, 0.3249], ["Sc", 0.4871, 0.511, 0.5596], ["Sr", 0.8454, 0.2639, 0.0759], ["O", 0.6855, 0.1332, 0.0399], ["Sc", 0.9065, 0.7837, 0.1358], ["Sc", 0.4311, 0.9436, 0.2679], ["Sc", 0.0961, 0.3898, 0.8572], ["N", 0.7881, 0.6712, 0.0693], ["O", 0.1253, 0.597, 0.2905], ["O", 0.0865, 0.8256, 0.789], ["Sr", 0.211, 0.6756, 0.6045], ["O", 0.3895, 0.9517, 0.0943], ["O", 0.1074, 0.0877, 0.2595], ["Sc", 0.8969, 0.6253, 0.9429], ["Sr", 0.7244, 0.0601, 0.8446], ["Sc", 0.4685, 0.7313, 0.4413], ["Sr", 0.9795, 0.2393, 0.341], ["O", 0.7498, 0.646, 0.3317], ["N", 0.1191, 0.8255, 0.4724], ["O", 0.0143, 0.3154, 0.1672], ["Sr", 0.2042, 0.8877, 0.0959], ["N", 0.4268, 0.57, 0.4006], ["N", 0.9092, 0.406, 0.7031], ["O", 0.923, 0.0135, 0.8122], ["O", 0.5651, 0.6728, 0.9222], ["O", 0.8606, 0.678, 0.557], ["Sc", 0.6085, 0.2161, 0.1811], ["Sc", 0.669, 0.7424, 0.2079], ["Sc", 0.6678, 0.5543, 0.0246], ["Sr", 0.6414, 0.0141, 0.424], ["N", 0.5905, 0.1712, 0.5604], ["O", 0.4596, 0.3572, 0.8382], ["O", 0.7974, 0.8568, 0.243], ["O", 0.3802, 0.5626, 0.6765], ["N", 0.3556, 0.8644, 0.8354], ["O", 0.3199, 0.7138, 0.0282], ["Sc", 0.0373, 0.3791, 0.5958], ["Sc", 0.2183, 0.1691, 0.6433], ["N", 0.0724, 0.0598, 0.0261], ["O", 0.586, 0.054, 0.2227], ["Sc", 0.2301, 0.1478, 0.3602], ["Sr", 0.7567, 0.5765, 0.684], ["Sc", 0.7347, 0.9905, 0.1472], ["Sr", 0.1277, 0.4734, 0.1262], ["Sr", 0.952, 0.5709, 0.4161], ["Sr", 0.2535, 0.4443, 0.4084], ["O", 0.1683, 0.2931, 0.9838], ["O", 0.5183, 0.1071, 0.8821]]}, "run_times": ["r²SCAN and HSE06 on the channel's crystal in our DFT code (8 atoms): 8 s on 16 vCPUs (Intel Xeon).", "melt, quench and vibrations of the glass with PET-MAD, 6 runs (107 atoms): 1,844 to 2,069 s each on 4 vCPUs (AMD EPYC).", "r²SCAN relaxation of the glass in our DFT code, 6 runs (107 atoms): 149 to 769 s each on 16 vCPUs (AMD EPYC, Intel Xeon).", "levels of the glass in our DFT code, once with HSE06 and twice with dielectric-dependent PBE0, 6 runs (107 atoms): 296 to 974 s each on 16 vCPUs (AMD EPYC, Intel Xeon).", "melt and quench of the insulator on the channel with PET-MAD, 10 runs (285 atoms): 711 to 4,258 s each on 16 vCPUs (AMD EPYC, Intel Xeon).", "r²SCAN relaxation of the stack in our DFT code, 10 runs (381 atoms): 263 to 419 s each on 16 vCPUs (AMD EPYC)."]}